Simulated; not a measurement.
{"formula": "LaMnInS3", "space_group": "P2_1/m", "property": "magnetic ordering temperature, exchange couplings and magnons", "method": {"name": "r²SCAN linear response, with a classical Monte Carlo", "program": "The DFT code and UppASD 6.0.2"}, "notes": ["These values belong to the calculated collinear order, which may well not be the real one, and another order would have others.", "The spins are turned slightly, with all the electrons free to relax, and the energy is mapped on E = −Σ J e·e over pairs of unit vectors, so a positive J favours parallel spins.", "The model leaves out anisotropy, which can hold a collinear order against a small gain.", "The Curie–Weiss temperature is much rougher than an ordering temperature, and can have the wrong sign where couplings compete.", "A coupling's neighbours are the number of such pairs that an atom of its first site has, on average.", "With the same couplings, quantum spins S would have mean-field and Curie–Weiss temperatures (S + 1)/S times as large as these classical ones.", "The remaining notes are on the crystal's structure and ground state.", "A non-collinear magnetic order, of which none was calculated, may be lower.", "Without a U, the gap in r²SCAN+rVV10 of a compound with moments on an open d shell can be several times too narrow.", "r²SCAN+rVV10 can choose the wrong magnetic order, or give one to a crystal that really has none."], "caution": "Some of these results are doubtful; see the notes after them.", "structure": {"cell": {"a": 7.469, "b": 4.126, "c": 9.74, "beta": 99.37}, "sites": [["La", "2e", 0.2326, 0.25, 0.4197], ["Mn", "2e", 0.983, 0.25, 0.8862], ["In", "2e", 0.5755, 0.25, 0.1546], ["S", "2e", 0.039, 0.25, 0.655], ["S", "2e", 0.1834, 0.25, 0.0997], ["S", "2e", 0.5202, 0.25, 0.6581]], "relaxed_in": "r²SCAN+rVV10", "starting_structure": "a calculated one from the Open Quantum Materials Database"}, "values": {"neel_temperature_K": 46, "mean_field_temperature_K": 567, "curie_weiss_temperature_K": -967, "model_keeps_the_order": false, "magnon_bandwidth_meV": null, "mean_spins_with_what_they_induce_μB": {"Mn": 4.83}, "chief_couplings": [{"pair": "Mn–Mn", "distance_Å": 3.01, "neighbours": 2, "spins": "opposed", "J_meV": -95.2}, {"pair": "Mn–Mn", "distance_Å": 4.13, "neighbours": 2, "spins": "parallel", "J_meV": -23.8}, {"pair": "Mn–Mn", "distance_Å": 7.85, "neighbours": 2, "spins": "opposed", "J_meV": -1.5}, {"pair": "Mn–Mn", "distance_Å": 7.95, "neighbours": 2, "spins": "opposed", "J_meV": -1.9}]}, "ground_state": {"method": "r²SCAN+rVV10", "program": "dft", "energy_above_hull_meV_per_atom": 66, "magnetic_order": "antiferromagnetic"}, "notes_on_the_results": {"notes": ["In this calculation it is an insulator.", "All of one atom's couplings add up to: Mn +146 meV. In such a sum each counts as positive where it favours this order. The model fades them out between 7 and 14 Å, and each sum is of the faded ones, though the chief couplings are given whole. In the model, parallel spins lie 198 meV per spin above this order, with the structure held.", "Cooled in UppASD, the model ends in another collinear order, 0.28 meV per spin below this order. That gain is 0.4% of the cooled state's energy. In that state the Mn–Mn pairs at 7.47 Å that are parallel in this order have a mean cosine of −1.00, and the Mn–Mn pairs at 7.95 Å that are opposed in this order have a mean cosine of +1.00.", "In a classical Monte Carlo (UppASD) the cooled state orders at 46 K, against 567 K in mean field. That state isn't the collinear order that was calculated, but is nearly level with it and has no net moment either, so its temperatures are taken for the crystal's.", "The response is on a k-mesh of 72 points, with a smearing of 0.05 eV.", "For Cr, Mn, Fe and Ni, r²SCAN's couplings are usually too strong (judging by Alaei et al., arXiv:2504.15764). Classical spins order too low, which partly hides that in the temperature."]}, "run_times": {"this_property": ["r²SCAN single point (12 atoms, 60 k-points, spin-polarised, light settings): 30 s on 4 vCPUs (Intel Xeon).", "r²SCAN single point with exchange couplings (12 atoms, 72 k-points, spin-polarised): 3.6 min on 16 vCPUs (Intel Xeon).", "UppASD, classical Heisenberg Monte Carlo temperature scan with the model's ground state (2 spins and 80 couplings per cell, supercells of some thousands of spins): 2.9 min on 2 vCPUs (AMD EPYC).", "Together these used 65 vCPU-minutes."]}}